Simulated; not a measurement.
{"formula": "RaSrN4", "space_group": "C2", "property": "relaxed structure and formation energy", "method": {"name": "r²SCAN", "program": "dft", "known_error": "On compounds other than oxides and halides in our tests, it missed measured formation enthalpies by 0.06 eV per atom and volumes by 1.6% on average."}, "notes": ["A learned potential took the relaxation's first steps, and DFT finished it. No distortion of lower symmetry was looked for, except any that an order of spins or orbitals brings, so the crystal may be unstable against one.", "The values with spin–orbit coupling rest on a further run, with no atom moved and the spins started along c. All the others leave it out.", "The hull is built from a list of measured and predicted phases of these elements, in the same method. Most of those were relaxed by a learned potential and then loosely by DFT, which in a few left the potential's cell as it was.", "The states at the Fermi level are averaged over about 0.1 eV.", "A label such as N1 counts that element's sites, in the structure's order.", "The formation energy is relative to bcc Ra, fcc Sr (ferromagnetic in r²SCAN, unlike the real metal; the moments lower that metal by about 8 meV per Sr atom) and N₂ molecules.", "Our list of phases has no other structure of this formula, so none was compared.", "Nearly all the compounds of Ra from which the hull is built are copies of like elements' compounds, so a missing competing phase is likelier than usual.", "Radium has no stable isotope, so this crystal is radioactive."], "caution": "Some of these results are doubtful; see the notes after them.", "structure": {"cell": {"a": 6.869, "b": 4.497, "c": 7.222, "beta": 106.2}, "sites": [["Ra", "2a", 0, 0, 0], ["Sr", "2b", 0, 0.4076, 0.5], ["N", "4c", 0.1985, 0.8413, 0.6799], ["N", "4c", 0.2051, 0.5529, 0.2271]], "relaxed_in": "r²SCAN", "before_relaxation": {"source": "a guess, made by putting other elements into another crystal's structure, with its cell estimated from like compounds, by learned potentials and a fit to DFT's volumes", "space_group": "C2", "cell": {"a": 7.056, "b": 4.363, "c": 7.266, "beta": 104.63}, "sites": [["Ra", "2a", 0, 0, 0], ["Sr", "2b", 0, 0.4017, 0.5], ["N", "4c", 0.1925, 0.8386, 0.6766], ["N", "4c", 0.2112, 0.5525, 0.2353]]}}, "values": {"formation_energy_eV_per_atom": -0.563, "energy_above_hull_meV_per_atom": 33, "cohesive_energy_eV_per_atom": 4.3, "band_gap_eV": 0.0, "states_at_fermi_level_per_eV_per_atom": 0.25, "unenhanced_sommerfeld_coefficient_mJ_per_K2_per_mol_of_atoms": 0.58, "density_g_per_cm3": 5.73, "volume_Å3_per_atom": 17.85, "magnetic_order": "antiferromagnetic", "kind_of_order_is_decided_in_this_method": true, "net_moment_μB_per_formula_unit": 0.0, "formation_energy_with_spin_orbit_eV_per_atom": -0.562, "band_gap_with_spin_orbit_eV": 0.0, "states_at_fermi_level_with_spin_orbit_per_eV_per_atom": 0.24, "dimensions_of_bonding": 3, "is_polar": true, "nearest_neighbours_Å": {"N–N": 1.24, "Sr–N": 2.52, "Ra–N": 2.73}, "neighbours": {"Ra": "10 N at 2.73 to 3.09 Å", "Sr": "10 N at 2.52 to 3.01 Å", "N1": "1 N at 1.24 Å, 3 Sr (1 at 2.52, 1 at 2.75 and 1 at 3.01 Å) and 2 Ra at 3.05 and 3.08 Å", "N2": "1 N at 1.24 Å, 3 Ra (1 at 2.73, 1 at 2.95 and 1 at 3.09 Å) and 2 Sr at 2.80 and 2.88 Å"}, "lowest_mixture_of_other_formulas": [{"formula": "RaN2", "space_group": "C2/c", "share_of_atoms": 0.5, "formation_energy_eV_per_atom": -0.538, "structure_is_by_analogy": true}, {"formula": "SrN2", "space_group": "I4/mmm", "share_of_atoms": 0.5, "formation_energy_eV_per_atom": -0.654, "structure_is_from": "the Materials Project"}], "energy_above_that_mixture_meV_per_atom": 33}, "notes_on_the_results": {"notes": ["Through its 10 N, Ra shares faces with 4 Ra and 2 Sr, and edges with 2 Ra and 8 Sr. Through its 10 N, Sr shares faces with 2 Ra and 4 Sr, and edges with 8 Ra and 2 Sr.", "The relaxed crystal is itself among the listed phases, one built by analogy with a form of BaSrN₄.", "Only some starts reach its moments, and DFT often gives such a metal moments that the real one lacks, so this one's may not be real.", "It has no gap, as the valence and conduction bands overlap, by at least 0.43 eV.", "With spin–orbit coupling it has no gap, as the valence and conduction bands overlap by at least 0.44 eV. Without it there is none, as they overlap by at least 0.43 eV. The two overlaps come from different k-points, so a change in them needn't all be the coupling's."]}, "run_times": {"relaxation_and_ground_state": ["The learned potential PET-MAD, first guess at the structure, which DFT may not use (6 atoms): 14 s on 4 vCPUs (AMD EPYC).", "r²SCAN single point, 11 runs (6 atoms): from 18 s (324 k-points, light settings) to 2.5 min (392 k-points, spin-polarised, light settings) on 4 vCPUs (Intel Xeon), summing to 16 min.", "r²SCAN single point, 18 runs (spin-polarised): from 12 s (12 atoms, 168 k-points, light settings) to 1.8 min (6 atoms, 864 k-points) on 16 vCPUs, summing to 9.5 min.", "r²SCAN relaxation, 7 runs (spin-polarised): from 1.8 min (6 atoms, 405 k-points, 7 steps) to 4.3 min (12 atoms, 432 k-points, 4 steps) on 16 vCPUs, summing to 20 min.", "r²SCAN single point with band energies, 3 runs (12 atoms, 432 k-points, spin-polarised): from 50 s (bands at 15 k-points) to 2.1 min (bands at 311 k-points) on 16 vCPUs (Intel Xeon), summing to 4.1 min.", "r²SCAN single point with density of states (12 atoms, 96 k-points, 768-point k-mesh for the density of states, spin-polarised): 59 s on 16 vCPUs (Intel Xeon).", "r²SCAN+SOC single point with density of states (12 atoms, 96 k-points, 768-point k-mesh for the density of states): 5.6 min on 16 vCPUs (Intel Xeon).", "r²SCAN+SOC single point with band energies (12 atoms, 96 k-points, bands at 16 k-points): 1.8 min on 16 vCPUs (Intel Xeon).", "Together these used 12 vCPU-hours."]}}